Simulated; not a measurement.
{"formula": "Rb2MnH5", "space_group": "P4/mmm", "property": "magnetocrystalline anisotropy and orbital moments", "method": {"name": "r²SCAN with spin–orbit coupling, in the projected form, by second variation", "program": "dft", "known_error": "Our tests hardly cover such a crystal, and so don't give its error. r²SCAN has no unique form for spins that can tilt. On 60 random magnets with small cells, in the DFT code but with older PAW data and coarser k-meshes, the spin–orbit part in its multicollinear form, which we trust less, differed from the projected form's by a median of 21%, and had the other sign for 6. In the projected form, second variation came within 10% of self-consistent runs for 56 of the 58 of those that had both."}, "notes": ["None of the insulators with first-row d³ or high-spin d⁵ ions that we set against measurement had a measured anisotropy over 0.3 meV per magnetic atom. Where the calculated one was larger, PBE and r²SCAN have differed by as much as a factor of two or three.", "The anisotropy is for 0 K, and includes the dipolar energy. We haven't tested the orbital moments against measurements.", "An element's sites are numbered as they come in the structure.", "The remaining notes are on the crystal's structure and ground state.", "r²SCAN can choose the wrong magnetic order, or give one to a crystal that really has none."], "caution": "Some of these results are doubtful; see the notes after them.", "structure": {"cell": {"a": 6.038, "c": 4.01}, "sites": [["Rb", "2e", 0, 0.5, 0.5], ["Mn", "1a", 0, 0, 0], ["H", "1b", 0, 0, 0.5], ["H", "4j", 0.1987, 0.1987, 0]], "relaxed_in": "r²SCAN", "starting_structure": "a calculated one, made by putting other elements into a structure from the Materials Project or the Crystallography Open Database and relaxing it with the learned potential PET-OMat"}, "values": {"anisotropy_constant_MJ_per_m3": 0.5, "anisotropy_energy_meV_per_magnetic_atom": 0.45, "easy_axis": "c", "direction_is_clear_of_the_known_error": null, "orbital_moments_μB": {"spins along c": {"Mn": -0.007}, "spins along a": {"Mn": 0.007}}}, "ground_state": {"method": "r²SCAN", "program": "dft", "energy_above_hull_meV_per_atom": 16, "magnetic_order": "antiferromagnetic"}, "notes_on_the_results": {"notes": ["In the calculated order, spins are opposed in all of the Mn–Mn pairs at 4.01 Å. The real crystal's pattern can be another.", "These values may be far off, even in sign, since it is an insulator whose Mn has 4 of one spin's d orbitals, and none of the other's, over 80% full.", "Spin–orbit coupling is added to the collinear state by second variation. In r²SCAN the spin moments within atomic spheres are Mn ±2.87, H2 ±0.04 μB. Without spin–orbit coupling, and on a rough k-mesh, the gap is about 0.7 eV.", "The easy axis comes out as c. Spins at right angles to it, along a, cost 0.45 meV per magnetic atom more, so K = 0.50 MJ/m³.", "In meV per magnetic atom, the energy along a less that along c is made of +0.51 from spin–orbit coupling in second variation and −0.06 from the dipolar fields between the atoms (without a sample's shape). Half the change in each element's spin–orbit energy is Rb +0.02, Mn +0.50, H +0.00. That splits what two elements cause together equally between them, and would add up to the first part if second order were exact.", "Orbital moments are means over a site's atoms, projected on orthogonalised (Löwdin) atomic orbitals, in second variation, and positive where parallel to the atom's spin.", "The dipolar part is summed over the spin density of the run without spin–orbit coupling. It leaves out each atom's field on itself, taking an atom to be all the points that lie nearest to it. With touching spheres as the atoms, it would be −0.03 meV per magnetic atom, in place of −0.06.", "In its projected form, r²SCAN sees the spin density only along the direction that is being tested, so a tilt of the spins away from that direction has no exchange field.", "The finest k-mesh has 512 points, with a smearing of 0.05 eV. The directions are compared by their free energies at that smearing. The PAW data and the cutoff, of 561 eV, are the defaults of the DFT code.", "The remaining notes are on the crystal's structure and ground state.", "Without a U, the gap in r²SCAN of a compound with moments on an open d shell can be several times too narrow."]}, "run_times": {"this_property": ["r²SCAN single point (16 atoms, 64 k-points, spin-polarised): 14 s on 4 vCPUs (Intel Xeon).", "NumPy and SciPy, dipolar sum over the spin density: 10 s on 4 vCPUs (Intel Xeon).", "r²SCAN single point with force-theorem magnetic anisotropy, continued from the converged state, 2 runs (16 atoms, 64 k-points, spin-polarised): 42 s and 80 s (512-point k-mesh for the non-self-consistent bands) on 4 vCPUs (Intel Xeon).", "Together these used 9.7 vCPU-minutes."]}}